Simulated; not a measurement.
{"material": "anatase TiO₂, as a (001) film at −1% biaxial strain", "wanted": "its permittivity, soft modes and gap, as a capacitor's dielectric", "series": ["anatase TiO₂, as a (001) film under biaxial strain: the strain changes", "anatase TiO₂, as a (hkl) film at −1% biaxial strain: the film's plane changes"], "method": "Plane-wave PAW DFT in VASP 6.6.1 (a patched build, r10), at 0 K and without spin, in a neutral periodic cell, Ti₈O₁₆. It has a cutoff of 600 eV, mostly the GW potentials, a correction for Pulay stress, and 8 k-points, moved a quarter of a step off Γ. The learned potential PET-MAD searched for distortions from 33 shaken starts, and PBEsol relaxed its lowest minimum. Each functional relaxed the atoms and the lattice itself, and went on downhill wherever a vibration at Γ was unstable, alone or with a strain, whose stiffness was taken from the learned potential. So only distortions with this cell's period were tried. The film is a bulk cell with no surfaces, which can stretch and shear out of its plane. Its strain is counted from the stress-free cell's lattice in the same functional, made tetragonal at its own volume, and is positive in tension. Force constants are by central differences: along all 69 directions in PBEsol, and along the soft and polar ones (13 in r²SCAN+rVV10 and 13 in the LDA) in the others, with PBEsol's between the rest. Optical permittivities and Born charges are by perturbation theory, which VASP doesn't have for meta-GGAs. So each permittivity that is labelled r²SCAN+rVV10 has that functional's structure and forces, but PBEsol's optical part and Born charges on that structure. For fields of 1 MV/cm, the atoms are relaxed at fixed strain under the field's forces on their zero-field Born charges, with the symmetry that the field leaves. Gaps are on a finer mesh through Γ. A hybrid's is for the r²SCAN+rVV10 structure, as PBEsol's gap there plus the hybrid's change from it on a coarse mesh. The dielectric-dependent hybrid is PBE0 with its share of exact exchange set to 1 over PBEsol's mean optical permittivity there.", "definitions": "Permittivities are relative and at fixed strain, for one domain with classical ions at 0 K, and have no part from moving walls, hopping defects or carriers. a, b and c are the conventional axes of the ideal anatase structure, as this cell deforms them. Where it shears them, values along a, b and c are along the three perpendicular directions that lie nearest to them. A mean is a third of the trace. A numerical range is for every force constant being 0.1 eV/Å² stiffer or softer, and a permittivity is given as over a value where a direction that carries a dipole is too flat to resolve. The permittivity between two fields is the change in electric displacement over the change in field, each applied to the relaxed cell. An axis's soft mode is the lowest transverse vibration that gives at least a tenth of the ions' permittivity along it, or else the one that gives most. Where several give about a tenth, a slight change in the forces can change which that is. Even with no strain, a film's plane can split equal vibrations, and so their share. A negative frequency is an imaginary one. A polar distortion is one that allows a polarisation which the ions on their ideal sites wouldn't, and may be only a dopant's off-centring. Shifts are from the nearest ideal sites, less the anions' mean shift. Their polarisation has no part from the electrons, and includes that of the atoms that move around a dopant or vacancy, which isn't ferroelectricity. Space groups hold within 0.012 Å, and coordinations are Hoppe's effective ones. A cell's framework is the bonds of the cations on Ti's sites, up to 1.3 times each one's mean length. The cell counts as its phase while it keeps most of the ideal framework's bonds, gains few others, and keeps roughly its shape, so it may be tilted, distorted, or rebuilt around a dopant.", "known_errors": ["Against measurements, where the first method is judged by marks that were set beforehand. In these checks alone, a cell with any polar distortion counts as having a 1/ε of 0, since none of the measured crystals is ferroelectric.", "1/ε of rutile, anatase, SnO₂ and GeO₂ at room temperature, in r²SCAN+rVV10, PBEsol and the LDA: 7 values are off by a mean 27%, 31% and 21%, or with signs −23%, −31% and −19% (mark 20%). That misses.", "1/ε of rutile, titanates and BaZrO₃ under 50 K, in r²SCAN+rVV10, PBEsol and the LDA: 6 values are off by a mean 32%, 49% and 31%, or with signs −27%, −49% and −2.7% (mark 20%). That misses.", "1/ε between undoped oxides or their axes, in r²SCAN+rVV10, PBEsol and the LDA: 20 changes are off by 23%, 24% and 26% of their mean size (mark 50%); the sign is right in 20, 20 and 20 of 20 (mark 80%). That passes. Scored again afterwards, with each polar cell's own permittivity: 20 changes are off by 24%, 26% and 26% of their mean size; the sign is right in 20, 19 and 20 of 20.", "Anatase's soft mode under strain, with no measurement on strained rutile, in r²SCAN+rVV10, PBEsol and the LDA: 3 changes are off by 113%, 121% and 62% of their mean size (mark 50%); the sign is right in 3, 3 and 3 of 3 (mark 100%). That misses.", "SrTiO₃'s permittivity between ±1 MV/cm at room temperature, from a fit that is probably extrapolated, and which of two directions in rutile a field lowers more, in r²SCAN+rVV10, PBEsol and the LDA: 1 value is off by 39%, 54% and 17%, or with signs 39%, 54% and 17% (mark 30%); the sign is right in 1, 1 and 1 of 1 (mark 100%). That misses.", "Undoped oxides' soft modes at room temperature, in r²SCAN+rVV10, PBEsol and the LDA: 11 values are off by a mean 17%, 27% and 15%, or with signs −14%, −27% and −9% (mark 15%). That misses.", "Lattice constants from rutile to RuO₂, IrO₂ and SnO₂, in r²SCAN+rVV10, PBEsol and the LDA: 6 changes are off by 10%, 17% and 16% of their mean size (mark 20%); the sign is right in 6, 6 and 6 of 6 (mark 100%). That passes.", "Undoped oxides' lattice constants at room temperature, in r²SCAN+rVV10, PBEsol and the LDA: 12 values are off by a mean 0.2%, 0.3% and 1.2%, or with signs −0.2%, −0.3% and −1.2% (mark 0.5%). That passes.", "Undoped oxides' optical permittivity, which for the first method is PBEsol's on its structure, in r²SCAN+rVV10, PBEsol and the LDA: 7 values are off by a mean 15%, 16% and 15%, or with signs 15%, 16% and 15% (mark 10%). That misses.", "Undoped oxides' gaps, mostly optical ones, in HSE06, the dielectric-dependent hybrid, r²SCAN+rVV10, PBEsol and the LDA: 18 values are off by a mean 8%, 6%, 29%, 42% and 40%, or with signs −2.6%, 3.0%, −29%, −42% and −40% (mark 10%); 11 changes are off by 38%, 20%, 38%, 48% and 43% of their mean size (mark 50%); the sign is right in 10, 11, 10, 9 and 10 of 11 (mark 80%). That passes.", "A ferroelectric cell's permittivity is that of one frozen domain. So a dopant or strain that makes it more polar can lower it here, and yet raise it at room temperature, by bringing the Curie point nearer. No such permittivity has a check against measurements.", "A finer k-mesh moved a soft mode's force constant by up to 0.1 eV/Å² in rutile, anatase and SrTiO₃, which is about 3% of a permittivity of 100, and 30% of one of 1,000. Equivalent axes can differ by as much. Four cases were repeated whole on finer meshes, which moved their gaps by under 1%.", "In the first 63 repeats in Quantum ESPRESSO, with other potentials, PBEsol's 1/ε differed by a median 3%. Soft crystals differed more: KTaO₃'s permittivity was about 330 here and 2,500 there, and BaO's 109 and 75.", "The learned potential slightly favours polar forms. Of the first 135 cells that were searched again from another seed, two ended lower, by 1 and 4 meV per formula unit. "], "static_permittivity_normal_to_the_film": {"r²SCAN+rVV10": 27.8, "PBEsol": 29.6, "LDA": 27.4}, "static_permittivity_along_a_b_c": {"r²SCAN+rVV10": [47.2, 47.2, 27.8], "PBEsol": [50.7, 50.7, 29.6], "LDA": [44.3, 44.3, 27.4]}, "mean_static_permittivity": {"r²SCAN+rVV10": 40.7, "PBEsol": 43.6, "LDA": 38.7}, "optical_permittivity_along_a_b_c": {"PBEsol on the r²SCAN+rVV10 structure": [6.85, 6.85, 6.21], "PBEsol": [6.83, 6.83, 6.21], "LDA": [6.87, 6.87, 6.21]}, "normal to the film": {"static_permittivity's_numerical_range": {"r²SCAN+rVV10": [27.6, 28.0], "PBEsol": [29.4, 29.8], "LDA": [27.2, 27.5]}, "permittivity_between_fields_of_±1_MV_per_cm": {"r²SCAN+rVV10": 27.8, "PBEsol": 29.5, "LDA": 27.4}, "polarisation_gained_in_each_field_uC_per_cm2": {"r²SCAN+rVV10": [2.37, 2.37], "PBEsol": [2.52, 2.52], "LDA": [2.34, 2.34]}, "energy_stored_in_each_field_J_per_cm3": {"r²SCAN+rVV10": [1.19, 1.19], "PBEsol": [1.25, 1.25], "LDA": [1.17, 1.17]}}, "soft_mode_along_a_b_c_per_cm": {"r²SCAN+rVV10": [257, 257, 335], "PBEsol": [243, 243, 322], "LDA": [253, 253, 343]}, "its_share_of_the_ions'_permittivity": {"r²SCAN+rVV10": [0.73, 0.73, 1.0], "PBEsol": [0.73, 0.73, 1.0], "LDA": [0.67, 0.67, 1.0]}, "the_cell's_lowest_and_highest_optical_vibration_per_cm": {"PBEsol": [67, 824]}, "gap_eV": {"r²SCAN+rVV10": 2.64, "PBEsol": 2.23, "LDA": 2.21, "HSE06": 3.79, "dielectric-dependent hybrid": 3.61}, "dielectric-dependent_hybrid's_share_of_exact_exchange": 0.151, "space_group": {"r²SCAN+rVV10": "I4_1/amd", "PBEsol": "I4_1/amd", "LDA": "I4_1/amd"}, "a_b_c_A": {"r²SCAN+rVV10": [3.737, 3.737, 9.675], "PBEsol": [3.732, 3.732, 9.706], "LDA": [3.705, 3.705, 9.616]}, "angles_deg": {"r²SCAN+rVV10": [90.0, 90.0, 90.0], "PBEsol": [90.0, 90.0, 90.0], "LDA": [90.0, 90.0, 90.0]}, "volume_per_formula_unit_A3": {"r²SCAN+rVV10": 33.78, "PBEsol": 33.8, "LDA": 33.0}, "mean_polar_shift_of_Ti_along_a_b_c_A": {"r²SCAN+rVV10": [0.0, 0.0, 0.0], "PBEsol": [0.0, 0.0, 0.0], "LDA": [0.0, 0.0, 0.0]}, "as_a_film": {"normal_along_a_b_c": [0.0, 0.0, 1.0], "mean_stress_in_the_plane_GPa": {"r²SCAN+rVV10": -3.0, "PBEsol": -2.7, "LDA": -2.9}, "energy_over_the_stress-free_cell_meV_per_formula_unit": {"r²SCAN+rVV10": 6.4, "PBEsol": 6.0, "LDA": 6.1}}, "what_explains_them_in_r²SCAN+rVV10": {"by_element": {"Ti": {"mean_bond_A": 1.938, "shortest_bond_A": 1.916, "coordination": 5.9, "largest_shift_A": 0.0, "mean_PBEsol_born_charge_along_a_b_c_e": [6.57, 6.57, 5.65]}, "O": {"largest_shift_A": 0.02, "mean_PBEsol_born_charge_along_a_b_c_e": [-3.29, -3.29, -2.83]}}, "framework's_bonds": {"ideal": 48, "lost": 0, "new": 0}, "valence_edge": {"over_the_mean_potential_at_the_oxygen_cores_eV": 122.26, "elements'_shares": {"O": 0.98}}, "conduction_edge": {"over_the_mean_potential_at_the_oxygen_cores_eV": 124.91, "elements'_shares": {"Ti": 0.98}}}, "changes": {"from": "anatase TiO₂, as a (001) film at 0% biaxial strain", "1000 over the static permittivity normal to the film": {"r²SCAN+rVV10": 0.0, "PBEsol": 0.0, "LDA": 0.0, "methods_agree_on_the_sign": "too close to tell"}, "1000 over the mean static permittivity": {"r²SCAN+rVV10": 3.6, "PBEsol": 3.7, "LDA": 3.5, "methods_agree_on_the_sign": "yes"}, "the permittivity between fields of ±1 MV/cm normal to the film": {"r²SCAN+rVV10": 0.0, "PBEsol": -0.1, "LDA": 0.0, "methods_agree_on_the_sign": "too close to tell"}, "the gap, in eV": {"r²SCAN+rVV10": 0.09, "PBEsol": 0.09, "LDA": 0.1, "HSE06": 0.1, "dielectric-dependent hybrid": 0.11, "methods_agree_on_the_sign": "yes"}}, "r²SCAN+rVV10_structure": {"cell_A": [[3.737, 3.737, 0.0], [3.737, -3.737, 0.0], [0.0, 0.0, -9.675]], "fractional_positions": {"Ti": "0.0000 0.5000 0.5000; 0.5000 0.0000 0.5000; 0.2500 0.2500 0.2500; 0.0000 0.0000 0.0000; 0.2500 0.7500 0.7500; 0.7500 0.2500 0.7500; 0.7500 0.7500 0.2500; 0.5000 0.5000 0.0000", "O": "0.0000 0.5000 0.2939; 0.0000 0.5000 0.7061; 0.0000 0.0000 0.7939; 0.5000 0.0000 0.2939; 0.2500 0.2500 0.0439; 0.2500 0.2500 0.4561; 0.5000 0.0000 0.7061; 0.0000 0.0000 0.2061; 0.2500 0.7500 0.5439; 0.2500 0.7500 0.9561; 0.5000 0.5000 0.7939; 0.7500 0.2500 0.5439; 0.7500 0.7500 0.0439; 0.7500 0.7500 0.4561; 0.7500 0.2500 0.9561; 0.5000 0.5000 0.2061"}}, "run_times": ["a search with the learned potential PET-MAD, 2 runs (24 atoms): 60 to 72 s each on 16 vCPUs (AMD EPYC).", "PBEsol relaxation in VASP, 4 runs (24 atoms): 92 to 194 s each on 16 vCPUs (AMD EPYC, Intel Xeon).", "PBEsol forces on displaced atoms in VASP, 2 runs (24 atoms): 340 to 558 s each on 16 vCPUs (AMD EPYC).", "r²SCAN+rVV10 relaxation in VASP, 2 runs (24 atoms): 640 to 779 s each on 16 vCPUs (AMD EPYC, Intel Xeon).", "PBEsol permittivity and Born charges by perturbation theory in VASP, 3 runs (24 atoms): 575 to 895 s each on 16 vCPUs (AMD EPYC).", "r²SCAN+rVV10 forces on displaced atoms in VASP, 2 runs (24 atoms): 818 to 898 s each on 16 vCPUs (AMD EPYC).", "r²SCAN+rVV10 relaxation under constant forces in VASP (24 atoms): 492 s on 16 vCPUs (AMD EPYC).", "r²SCAN+rVV10 levels on a fine mesh in VASP (24 atoms): 418 s on 16 vCPUs (Intel Xeon).", "PBEsol relaxation under constant forces in VASP (24 atoms): 175 s on 16 vCPUs (AMD EPYC).", "PBEsol levels on a fine mesh in VASP, 3 runs (24 atoms): 151 to 258 s each on 16 vCPUs (AMD EPYC, Intel Xeon).", "LDA relaxation in VASP, 2 runs (24 atoms): 168 to 190 s each on 16 vCPUs (AMD EPYC, Intel Xeon).", "LDA forces on displaced atoms in VASP, 2 runs (24 atoms): 203 to 302 s each on 16 vCPUs (AMD EPYC, Intel Xeon).", "LDA permittivity and Born charges by perturbation theory in VASP (24 atoms): 481 s on 16 vCPUs (AMD EPYC).", "LDA relaxation under constant forces in VASP (24 atoms): 102 s on 16 vCPUs (AMD EPYC).", "LDA levels on a fine mesh in VASP (24 atoms): 236 s on 16 vCPUs (AMD EPYC).", "HSE06 single point in VASP, 2 runs (24 atoms): 429 to 485 s each on 32 vCPUs (AMD EPYC, Intel Xeon).", "dielectric-dependent hybrid single point in VASP (24 atoms): 545 s on 32 vCPUs (AMD EPYC)."]}